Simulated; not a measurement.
{"formula": "Pd5ZnSi", "space_group": "P4/mmm", "property": "Bader charges", "method": {"name": "r²SCAN, with Bader's analysis of the density", "program": "our DFT code", "known_error": "In our tests on over 100 crystals, our DFT code's and VASP's mean charges of an element differed by 0.01 e in the median, and by about 0.3 e at most, in perchlorates, where our DFT code's match a calculation with all the electrons."}, "notes": ["Sites are numbered by element in the order of the structure's list, and are given only where an element's atoms differ by 0.05 e or more.", "A Bader charge is not an oxidation state: in a salt it's usually smaller, and in an alloy it also counts how the atoms share the space.", "Our own script averages the atoms' charges, and gives any maximum of the density on a bond between two like atoms of a non-metal or metalloid to those atoms.", "Electrons between the atoms, as in an electride, count as an atom's unless the density has a maximum there."], "values": {"mean_charges_e": {"Pd": -0.32, "Zn": 0.56, "Si": 1.04}, "charges_of_unlike_sites_e": {"Pd1": -0.26, "Pd2": -0.34}, "mean_basin_volumes_Å3": {"Pd": 16.6, "Zn": 11.6, "Si": 9.7}}, "structure": {"cell": {"a": 3.945, "c": 6.691}, "sites": [["Pd", "1a", 0, 0, 0], ["Pd", "4i", 0, 0.5, 0.2885], ["Zn", "1c", 0.5, 0.5, 0], ["Si", "1b", 0, 0, 0.5]], "relaxed_in": "r²SCAN", "starting_structure": "a calculated one from the Alexandria database"}, "ground_state": {"method": "r²SCAN", "program": "our DFT code", "energy_above_hull_meV_per_atom": 45, "magnetic_order": "none"}, "run_times": {"this_property": ["Our DFT code, r²SCAN single point with Bader charges (7 atoms, 810 k-points): 23 s on 4 vCPUs (AMD EPYC)."]}}